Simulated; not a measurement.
{"formula": "Ca3Al2Si3O12", "space_group": "Ia-3d", "property": "the elastic constants, and the bulk, shear and Young's moduli", "method": {"name": "small strains, starting from the crystal as relaxed in PBE+D3", "program": "our DFT code", "run_in": "PBE+D3", "as_run": ["Our DFT code strained the relaxed crystal, in PBE+D3."], "in_general": "The cell is strained slightly along each independent direction, its atoms are relaxed, and the elastic constants are read from the stresses, in the ground state's own method and magnetic order. The moduli are Hill's means for a dense polycrystal at 0 K. They say how a perfect crystal gives at first, and nothing of when it yields or breaks. Our DFT code, VASP or ABINIT gives the forces and stresses, and our own scripts fit the constants to them. Outside our DFT code they also relax the atoms, and they correct VASP's stress for its cutoff."}, "notes": ["Our DFT code strained the relaxed crystal, in PBE+D3."], "structure": {"cell": {"a": 11.872}, "sites": [["Ca", "24c", 0.125, 0, 0.25], ["Al", "16a", 0, 0, 0], ["Si", "24d", 0.375, 0, 0.25], ["O", "96h", 0.0379, 0.0458, 0.6512]], "relaxed_in": "PBE+D3", "starting_structure": "a measured one from the Crystallography Open Database"}, "values": {"bulk_modulus_in_GPa": 160, "shear_modulus_in_GPa": 102, "Young's_modulus_in_GPa": 251}, "notes_on_the_results": {"notes": ["Elastic constants in GPa (atoms relaxed under strains of about 1%): C₁₁ = 305, C₁₂ = 88.1, C₄₄ = 97.2.", "A polycrystal, by Hill's mean: bulk modulus 160 GPa, shear modulus 102 GPa, Young's modulus 251 GPa, Poisson's ratio 0.24."]}, "run_times": {"this_calculation": ["Our DFT code, PBE+D3 relaxation in a fixed cell for the elastic constants, 2 runs (80 atoms, 3×3×3 k-mesh): 20 s (4 steps) and 44 s (5 steps) on 16 vCPUs (AMD EPYC)."]}}